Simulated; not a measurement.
{"formula": "YTe2Se", "space_group": "Cmcm", "property": "one free layer's structure and bands, and the energy to peel it off the crystal", "method": {"name": "r²SCAN+rVV10", "program": "dft", "known_error": "In our tests its exfoliation energies lay within the wide scatter of measurements for three crystals and 35% under the one measurement for a fourth, and of gapless layers only graphene has been compared, whose work function it put 0.3 eV too low."}, "notes": ["The layer's values leave out spin–orbit coupling.", "The shortest contact between the crystal's layers is Te–Te.", "The layer was relaxed with about 14 Å of vacuum between its images, keeping its symmetry, and wasn't tested for distortions or unstable vibrations. Its cell is converged to about 0.3% by its stress, with any steps made between relaxations in fixed cells.", "The space group and the ground state are the bulk crystal's, as are the sizes of the errors in the later notes, though their warnings about the method hold for the layer too."], "structure": {"free_layer": {"layer_group_in_its_standard_setting": "pmmn", "cell": {"a": 4.175, "b": 4.294, "gamma": 90.0}, "columns": ["element", "x", "y", "height_Å"], "atoms": [["Y", 0.75, 0.75, -1.771], ["Y", 0.25, 0.25, 1.771], ["Te", 0.25, 0.75, -4.346], ["Te", 0.75, 0.25, -4.341], ["Te", 0.25, 0.75, 4.341], ["Te", 0.75, 0.25, 4.346], ["Se", 0.25, 0.25, -1.098], ["Se", 0.75, 0.75, 1.098]], "relaxed_in": "r²SCAN+rVV10"}, "bulk_crystal": {"cell": {"a": 4.181, "b": 24.848, "c": 4.287}, "sites": [["Y", "4c", 0, 0.1787, 0.25], ["Te", "4c", 0, 0.5752, 0.25], ["Te", "4c", 0, 0.9248, 0.25], ["Se", "4c", 0, 0.2942, 0.25]], "relaxed_in": "r²SCAN+rVV10", "starting_structure": "a calculated one from the Alexandria database"}}, "values": {"exfoliation_energy_meV_per_Å2": 24.4, "exfoliation_energy_meV_per_atom": 55, "layer_band_gap_eV": 0.0, "layer_states_at_fermi_level_per_eV_per_atom": 0.15, "layer_work_function_eV": 4.77, "layer_magnetic_order": "none", "layer_thickness_between_outermost_nuclei_Å": 8.69, "layer_strain_when_freed_percent": {"least": -0.2, "greatest": 0.2}, "layer_spacing_in_the_crystal_Å": 12.42, "shortest_contact_between_layers_Å": 4.28}, "ground_state": {"method": "r²SCAN+rVV10", "program": "dft", "energy_above_hull_meV_per_atom": 28, "magnetic_order": "none"}, "run_times": {"this_property": ["r²SCAN+rVV10 single point, 7 runs (8 atoms): from 12 s (169 k-points, spin-polarised, cell with vacuum) to 36 s (1,014 k-points) on 16 vCPUs (AMD EPYC), summing to 2.6 min.", "r²SCAN+rVV10 single point, 2 runs (8 atoms, 169 k-points, cell with vacuum): 24 to 27 s each on 4 vCPUs (AMD EPYC).", "r²SCAN+rVV10 relaxation in a fixed cell, 4 runs (8 atoms, 169 k-points, cell with vacuum): from 11 s (3 steps) to 13 s (4 steps) on 16 vCPUs (AMD EPYC), summing to 49 s.", "r²SCAN+rVV10 single point with band energies (8 atoms, 169 k-points, bands at 129 k-points, cell with vacuum): 12 s on 16 vCPUs (AMD EPYC).", "Together these used 62 vCPU-minutes."]}}